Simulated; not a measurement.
{"formula": "Ta2Mo2C3", "space_group": "C2/m", "property": "surface energy and work function", "of": {"face": "(3 1 -1)", "termination": "Mo, with Ta2C3 at 0.10 Å beneath it as cut"}, "method": {"name": "r²SCAN on a slab", "program": "dft", "known_error": "In our r²SCAN tests, work functions were 0.2 eV too low on average and up to 0.7 (37 faces of 16 crystals), and five elements' mean surface energies within 21% of measurement; compounds' are untested."}, "notes": ["The surface stress is rough: in our test on one face of a metal, it went from 0.8 to 1.9 N/m with the mesh and the thickness.", "The slab is bare and stoichiometric. A learned potential (PET-OMat) chose its cut and starting positions, from which r²SCAN relaxed it. A reconstruction may have been missed, and no other thickness was tried.", "The values leave out spin–orbit coupling."], "values": {"surface_energy_J_per_m2": 1.87, "work_function_eV": 3.89, "tensile_surface_stress_averaged_over_directions_N_per_m": 4.2, "outer_atoms_move_out_from_slab_middle_A": {"Mo": -0.27}}, "structure": {"cell": {"a": 10.274, "b": 3.096, "c": 5.358, "beta": 101.74}, "sites": [["Ta", "4i", 0.3776, 0, 0.129], ["Mo", "4i", 0.1375, 0, 0.3683], ["C", "2a", 0, 0, 0], ["C", "4i", 0.2513, 0, 0.7565]], "relaxed_in": "r²SCAN", "starting_structure": "a calculated one from the Alexandria database", "slab": {"atoms": 35, "thickness_A": 11.0, "surface_cell": {"a": 6.19, "b": 6.8, "gamma": 64.2}}}, "ground_state": {"method": "r²SCAN", "program": "dft", "energy_above_hull_meV_per_atom": 44, "magnetic_order": "none"}, "notes_on_the_results": {"notes": ["The cut breaks 21.1 Ta–Mo (3.00 to 3.14 Å), 10.6 Ta–C (2.19 to 2.20 Å), 10.6 Ta–Ta (3.10 to 3.12 Å), 7.9 Mo–Mo (2.90 to 3.10 Å) and 5.3 Mo–C (2.11 Å) bonds per nm², for the two new faces together."]}, "run_times": {"this_property": ["The learned potential PET-OMat, first guess at the structure, which DFT may not use (7 atoms): 8 s on 4 vCPUs (AMD EPYC).", "The learned potential PET-OMat, screening and relaxations of candidate slabs, 3 runs (at most 112 atoms): from 29 s (1 face) to 92 s (15 faces) on 16 vCPUs, summing to 2.6 min.", "r²SCAN relaxation in a fixed cell, 2 runs (cell with vacuum, 7 steps): 64 s (28 atoms, 60 k-points) and 81 s (35 atoms, 36 k-points) on 16 vCPUs (Intel Xeon).", "r²SCAN single point (35 atoms, 72 k-points, cell with vacuum): 60 s on 16 vCPUs (AMD EPYC).", "r²SCAN single point, 4 runs: from 38 s (7 atoms, 2,160 k-points) to 2.2 min (28 atoms, 126 k-points, cell with vacuum) on 4 vCPUs, summing to 4.7 min.", "r²SCAN relaxation in a fixed cell (21 atoms, 84 k-points, cell with vacuum, 8 steps): 37 s on 16 vCPUs (AMD EPYC).", "r²SCAN single point (21 atoms, 198 k-points, cell with vacuum): 36 s on 16 vCPUs (AMD EPYC).", "Together these used 2.2 vCPU-hours.", "These runs were for 3 cuts of its faces together."]}}